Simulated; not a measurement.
{"material": "amorphous Al₀.₈Sc₀.₂O₁.₅ on Ge", "family": "amorphous insulators on silicon, germanium and other cubic channels", "design": {"channel": "Ge", "host": "Al", "guest": "Sc", "share": 0.2, "nitrogen": 0}, "what": "one cell of amorphous Al₀.₈Sc₀.₂O₁.₅", "formula": "Al40Sc10O75", "method": "Quenched from the melt with the learned potential PET-MAD, which also gave the vibrations, and relaxed with its cell in r²SCAN (our DFT code). The gap with vibrations is from one snapshot, so its difference from the gap at rest is noisy. A gap is at Γ. It passes over one filled level for every 20 anions, and up to as many empty ones that are spread over fewer than ten atoms. Our DFT code is version 0.2.0, and VASP is version 6.6.1, in our patched build r10. PET-MAD gives forces in two ways, as the gradient of its energy and by a quicker direct prediction, which needn't agree with it. This cell was quenched with the gradient, and the glasses in the method's own check against measurements with the direct forces. The optical permittivity is from r²SCAN in VASP.", "check_against_measurements": {"summary": "This method failed its check, against internal photoemission from one group on 12 channels and photoemission from seven groups on silicon. Between channels, a change in the insulator's conduction edge over the channel's valence edge was 0.68 eV off (root mean square), where 0.5 was allowed and predicting no change gives 0.70. A change of insulator was 0.69 eV off for electrons, against 0.64, and 0.87 for holes, against 0.92. Without silica, both were about twice as far off as predicting no change. Against internal photoemission, the conduction edges of insulators other than silica lay 0.5 eV too low on silicon, on average, and 0.5 eV too high on germanium. Barriers for holes were 0.7 eV too high on average, and Al₂O₃'s and HfO₂'s on silicon 0.9 to 2.3 eV too high. Nine of the alloy channels weren't compared, SiGe among them. The channel's gap, which the barrier for electrons subtracts, is unchecked, as are the density, the permittivity and the bonds.", "properties": {}}, "caveats": ["By our own rule, a cell is partly crystallised if its cations' strongest Bragg peak is over half a perfect crystal's. Glassy ones have 0.15 to 0.4 of it, and some lie between.", "The hybrid's gaps of these glasses can miss those of real films by about 2 eV either way. Silica's is 9.9 eV against a measured 8.9 (Afanas'ev and Stesmans, 2000)."], "quench_ps": 13.8, "partly_crystallised": false, "density_g_cm3": 3.132, "optical_permittivity_zz": 2.992, "gap_ev": {"r2scan": 4.621, "hse06": 5.767, "dielectric_dependent_pbe0": 7.362, "dielectric_dependent_pbe0_with_vibrations": 7.096}, "cations": {"Al": {"anions_around": 4.4, "median_bond_angstrom": 1.79}, "Sc": {"anions_around": 5.8, "median_bond_angstrom": 2.137}}, "largest_force_left_ev_angstrom": 0.035, "structure_from_learned_potential": {"lattice_angstrom": [[11.312, 0.0, 0.0], [0.0, 11.312, 0.0], [0.0, 0.0, 11.312]], "sites_fractional": [["O", 0.8242, 0.7059, 0.3281], ["O", 0.2794, 0.9739, 0.2269], ["Sc", 0.1043, 0.7008, 0.067], ["O", 0.8828, 0.34, 0.2525], ["Al", 0.5766, 0.9124, 0.2971], ["O", 0.0039, 0.2496, 0.4056], ["O", 0.9547, 0.1075, 0.8139], ["Al", 0.0908, 0.1713, 0.5073], ["Al", 0.9101, 0.1389, 0.6674], ["O", 0.4455, 0.6642, 0.9726], ["O", 0.2185, 0.1425, 0.9087], ["O", 0.14, 0.3199, 0.2119], ["Al", 0.8902, 0.3273, 0.9652], ["Al", 0.1226, 0.7418, 0.4812], ["O", 0.5302, 0.4539, 0.4563], ["Al", 0.6874, 0.5026, 0.4855], ["O", 0.4325, 0.1088, 0.3943], ["Sc", 0.1636, 0.5164, 0.279], ["O", 0.609, 0.9271, 0.984], ["Al", 0.6182, 0.1421, 0.7296], ["O", 0.7529, 0.5174, 0.1141], ["O", 0.2433, 0.8053, 0.417], ["O", 0.5722, 0.3284, 0.2132], ["Al", 0.3434, 0.7428, 0.889], ["O", 0.5409, 0.0363, 0.2052], ["O", 0.6604, 0.9951, 0.399], ["Al", 0.5669, 0.742, 0.6054], ["O", 0.8092, 0.8859, 0.5407], ["O", 0.7035, 0.4621, 0.6422], ["O", 0.3578, 0.2045, 0.1858], ["O", 0.6576, 0.4725, 0.899], ["Al", 0.6869, 0.9919, 0.5544], ["Al", 0.7216, 0.867, 0.0705], ["O", 0.5322, 0.2187, 0.9938], ["O", 0.8549, 0.4666, 0.481], ["O", 0.3578, 0.5979, 0.4873], ["Al", 0.9655, 0.7517, 0.2863], ["Al", 0.663, 0.2923, 0.9127], ["O", 0.881, 0.6819, 0.5964], ["O", 0.9988, 0.821, 0.4238], ["Al", 0.7782, 0.5633, 0.9661], ["O", 0.4451, 0.8424, 0.8292], ["Al", 0.9625, 0.5521, 0.555], ["Sc", 0.6006, 0.1547, 0.3415], ["O", 0.7358, 0.8421, 0.8083], ["O", 0.6709, 0.8295, 0.2102], ["Al", 0.0025, 0.2414, 0.2444], ["O", 0.9242, 0.4776, 0.9702], ["Al", 0.3611, 0.7115, 0.3764], ["O", 0.5831, 0.1247, 0.5778], ["Al", 0.369, 0.4365, 0.4939], ["O", 0.3663, 0.4021, 0.0528], ["Al", 0.8399, 0.7461, 0.7444], ["Al", 0.7479, 0.3802, 0.1879], ["O", 0.3031, 0.3898, 0.3593], ["O", 0.7197, 0.7129, 0.0218], ["O", 0.8685, 0.2682, 0.593], ["O", 0.3868, 0.0191, 0.0121], ["O", 0.7003, 0.4892, 0.3221], ["O", 0.055, 0.6771, 0.8985], ["O", 0.4729, 0.0706, 0.7922], ["Al", 0.4598, 0.2924, 0.1048], ["Al", 0.4405, 0.3452, 0.712], ["O", 0.5775, 0.2925, 0.7669], ["O", 0.083, 0.9934, 0.9961], ["O", 0.2613, 0.6789, 0.773], ["Al", 0.392, 0.0516, 0.1631], ["Sc", 0.8107, 0.9919, 0.854], ["O", 0.4124, 0.7586, 0.6203], ["O", 0.679, 0.1205, 0.8759], ["O", 0.0425, 0.6294, 0.2318], ["Sc", 0.1233, 0.8106, 0.7895], ["Sc", 0.1839, 0.3733, 0.0139], ["O", 0.9995, 0.0515, 0.567], ["Al", 0.2413, 0.9748, 0.9628], ["Al", 0.7991, 0.7455, 0.4751], ["Al", 0.5494, 0.455, 0.3046], ["O", 0.2078, 0.1431, 0.4071], ["O", 0.4607, 0.8311, 0.3579], ["O", 0.8427, 0.9566, 0.0328], ["O", 0.5773, 0.8982, 0.6202], ["Sc", 0.3005, 0.9744, 0.391], ["O", 0.8452, 0.6182, 0.8296], ["O", 0.9466, 0.8662, 0.7448], ["Al", 0.8618, 0.3142, 0.4275], ["Al", 0.978, 0.9777, 0.1124], ["O", 0.3462, 0.039, 0.6172], ["Al", 0.3402, 0.6105, 0.6522], ["Al", 0.1887, 0.3583, 0.7157], ["O", 0.6597, 0.6697, 0.4979], ["O", 0.1094, 0.813, 0.6153], ["O", 0.5169, 0.5777, 0.2174], ["Sc", 0.3789, 0.5728, 0.1045], ["O", 0.0011, 0.8329, 0.1604], ["O", 0.3173, 0.2725, 0.7682], ["O", 0.0869, 0.5904, 0.4698], ["O", 0.1165, 0.243, 0.6416], ["O", 0.2431, 0.9557, 0.8015], ["O", 0.295, 0.6337, 0.2561], ["O", 0.2337, 0.8101, 0.9819], ["O", 0.2625, 0.4633, 0.6244], ["Al", 0.0649, 0.131, 0.9197], ["Al", 0.2581, 0.2516, 0.3005], ["Al", 0.8359, 0.387, 0.6871], ["O", 0.9698, 0.4783, 0.6937], ["Al", 0.9706, 0.895, 0.579], ["O", 0.7657, 0.068, 0.6775], ["O", 0.6154, 0.6709, 0.736], ["O", 0.7225, 0.2567, 0.3959], ["O", 0.8158, 0.3156, 0.8257], ["O", 0.7599, 0.2964, 0.0465], ["O", 0.024, 0.2577, 0.9991], ["O", 0.4133, 0.2963, 0.5647], ["Al", 0.4338, 0.1459, 0.5413], ["Al", 0.4295, 0.9135, 0.6907], ["O", 0.9852, 0.0983, 0.2012], ["O", 0.1878, 0.5375, 0.0808], ["Al", 0.6117, 0.5174, 0.7565], ["Al", 0.5323, 0.0614, 0.9452], ["Al", 0.3074, 0.1096, 0.7763], ["Al", 0.0009, 0.5368, 0.8452], ["Sc", 0.6908, 0.6456, 0.212], ["Sc", 0.5929, 0.768, 0.8911], ["O", 0.132, 0.4276, 0.848], ["O", 0.46, 0.5013, 0.7144]]}, "structure_after_r2scan": {"lattice_angstrom": [[11.521, -0.114, 0.019], [-0.114, 11.052, -0.148], [0.019, -0.148, 11.366]], "sites_fractional": [["O", 0.8284, 0.705, 0.3251], ["O", 0.2838, 0.955, 0.2278], ["Sc", 0.1059, 0.6993, 0.0664], ["O", 0.8831, 0.3262, 0.2588], ["Al", 0.5772, 0.9181, 0.3019], ["O", 0.0065, 0.2385, 0.4044], ["O", 0.958, 0.1124, 0.8122], ["Al", 0.0926, 0.1633, 0.506], ["Al", 0.9134, 0.135, 0.6664], ["O", 0.4387, 0.6651, 0.9685], ["O", 0.216, 0.1521, 0.9192], ["O", 0.1382, 0.3177, 0.2144], ["Al", 0.8898, 0.3275, 0.9577], ["Al", 0.1224, 0.7399, 0.4808], ["O", 0.5321, 0.4417, 0.4451], ["Al", 0.6908, 0.4385, 0.4717], ["O", 0.4321, 0.1121, 0.4007], ["Sc", 0.1693, 0.5134, 0.2822], ["O", 0.5988, 0.9289, 0.9914], ["Al", 0.6187, 0.1472, 0.7343], ["O", 0.7887, 0.5414, 0.117], ["O", 0.2501, 0.7989, 0.4301], ["O", 0.5429, 0.3129, 0.2256], ["Al", 0.3397, 0.7474, 0.8888], ["O", 0.5352, 0.0396, 0.211], ["O", 0.66, 0.0111, 0.3995], ["Al", 0.571, 0.7425, 0.6001], ["O", 0.807, 0.8897, 0.5314], ["O", 0.705, 0.448, 0.6355], ["O", 0.3424, 0.1924, 0.1842], ["O", 0.6629, 0.4812, 0.8992], ["Al", 0.6884, 0.9973, 0.5531], ["Al", 0.7147, 0.8747, 0.0704], ["O", 0.5316, 0.2236, 0.9984], ["O", 0.8571, 0.4608, 0.4732], ["O", 0.3683, 0.5934, 0.4904], ["Al", 0.9678, 0.7511, 0.285], ["Al", 0.6588, 0.301, 0.9186], ["O", 0.8719, 0.6843, 0.5886], ["O", 0.0075, 0.8232, 0.4206], ["Al", 0.7851, 0.5737, 0.9638], ["O", 0.445, 0.8452, 0.8299], ["Al", 0.9572, 0.554, 0.5502], ["Sc", 0.5902, 0.1697, 0.3449], ["O", 0.7289, 0.8487, 0.8151], ["O", 0.6729, 0.8384, 0.2129], ["Al", 0.0056, 0.2345, 0.2443], ["O", 0.9267, 0.48, 0.9615], ["Al", 0.3676, 0.709, 0.3849], ["O", 0.5837, 0.1295, 0.5845], ["Al", 0.3743, 0.431, 0.4938], ["O", 0.3591, 0.3964, 0.0547], ["Al", 0.8216, 0.7461, 0.739], ["Al", 0.7781, 0.4019, 0.1839], ["O", 0.296, 0.3835, 0.3668], ["O", 0.7104, 0.7174, 0.0202], ["O", 0.8793, 0.265, 0.5917], ["O", 0.3835, 0.021, 0.0115], ["O", 0.7008, 0.479, 0.3061], ["O", 0.0587, 0.6797, 0.8967], ["O", 0.4713, 0.0738, 0.7952], ["Al", 0.4452, 0.2839, 0.1086], ["Al", 0.4386, 0.3519, 0.7196], ["O", 0.5736, 0.3004, 0.7746], ["O", 0.0774, 0.9889, 0.989], ["O", 0.2605, 0.6847, 0.7694], ["Al", 0.39, 0.0406, 0.1644], ["Sc", 0.8113, 0.9972, 0.8513], ["O", 0.4209, 0.7588, 0.6237], ["O", 0.6755, 0.1236, 0.8785], ["O", 0.0557, 0.6327, 0.2369], ["Sc", 0.1176, 0.8139, 0.7886], ["Sc", 0.1824, 0.3701, 0.0084], ["O", 0.9998, 0.0458, 0.5673], ["Al", 0.237, 0.9785, 0.9672], ["Al", 0.7872, 0.7423, 0.469], ["Al", 0.5489, 0.455, 0.2942], ["O", 0.2055, 0.1326, 0.4042], ["O", 0.461, 0.8361, 0.3616], ["O", 0.8369, 0.9619, 0.0299], ["O", 0.5824, 0.9029, 0.6234], ["Sc", 0.3035, 0.9691, 0.392], ["O", 0.8486, 0.6258, 0.8292], ["O", 0.9335, 0.8681, 0.7407], ["Al", 0.8701, 0.3042, 0.4299], ["Al", 0.9726, 0.9708, 0.1041], ["O", 0.35, 0.0347, 0.6209], ["Al", 0.3452, 0.6132, 0.6539], ["Al", 0.1926, 0.3587, 0.7148], ["O", 0.6463, 0.686, 0.4789], ["O", 0.098, 0.8048, 0.6179], ["O", 0.5249, 0.5755, 0.2036], ["Sc", 0.3785, 0.5733, 0.1029], ["O", 0.9916, 0.8245, 0.1518], ["O", 0.3168, 0.2756, 0.7739], ["O", 0.0852, 0.5849, 0.4703], ["O", 0.1238, 0.2411, 0.637], ["O", 0.2376, 0.9611, 0.8068], ["O", 0.3064, 0.6258, 0.2628], ["O", 0.2344, 0.8128, 0.9863], ["O", 0.2715, 0.4632, 0.6293], ["Al", 0.0645, 0.1316, 0.9195], ["Al", 0.2519, 0.2452, 0.3009], ["Al", 0.8371, 0.384, 0.6861], ["O", 0.9654, 0.483, 0.6893], ["Al", 0.9632, 0.8862, 0.5766], ["O", 0.7662, 0.0734, 0.6786], ["O", 0.636, 0.6722, 0.7245], ["O", 0.7157, 0.2797, 0.4233], ["O", 0.8123, 0.3141, 0.8226], ["O", 0.7616, 0.3118, 0.047], ["O", 0.0178, 0.2585, 0.0015], ["O", 0.4174, 0.2975, 0.5732], ["Al", 0.4371, 0.1443, 0.5491], ["Al", 0.4383, 0.9155, 0.6918], ["O", 0.9882, 0.0888, 0.1997], ["O", 0.1906, 0.5381, 0.08], ["Al", 0.6202, 0.5144, 0.7511], ["Al", 0.5294, 0.0636, 0.9464], ["Al", 0.3083, 0.1107, 0.7831], ["Al", 0.0011, 0.5399, 0.8392], ["Sc", 0.6926, 0.6535, 0.2115], ["Sc", 0.5869, 0.7676, 0.8912], ["O", 0.1289, 0.4269, 0.8443], ["O", 0.4673, 0.5098, 0.72]]}, "run_times": ["r²SCAN and HSE06 on the channel's crystal in our DFT code (8 atoms): 44 s on 16 vCPUs (Intel Xeon).", "melt and quench of the insulator on the channel with PET-MAD, 10 runs (254 atoms): 588 to 1,617 s each on 16 vCPUs (AMD EPYC, Intel Xeon).", "r²SCAN relaxation of the stack in our DFT code, 10 runs (254 atoms): 289 to 778 s each on 16 vCPUs (AMD EPYC, Intel Xeon).", "melt, quench and vibrations of the glass with PET-MAD, on its energy's gradient, 6 runs (125 atoms): 2,497 to 2,616 s each on 4 vCPUs (Intel Xeon).", "r²SCAN relaxation of the glass in our DFT code, 6 runs (125 atoms): 159 to 371 s each on 16 vCPUs (Intel Xeon).", "levels of the glass in our DFT code, once with HSE06 and twice with dielectric-dependent PBE0, 6 runs (125 atoms): 276 to 1,041 s each on 16 vCPUs (Intel Xeon)."]}